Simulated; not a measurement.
{"material": "amorphous Al₅₁P₂₉Li₂₀ oxide", "family": "silicate glasses and oxynitrides", "design": {"base": "Al", "second": "P", "second_percent": 29, "third": "Li", "third_percent": 20, "fourth": null, "fourth_percent": 0, "nitrogen": 0}, "nominal_atomic_percent": {"Al": 19.69, "Li": 7.72, "O": 61.39, "P": 11.2}, "method": "One cell of this glass, which learned potentials quenched from the melt and DFT then relaxed. One cell's values scatter about the glass's. Springs kept the hot anions from pairing. So fast a quench leaves more disorder than a real glass has, and the composition may really crystallise or unmix. VASP then calculated the cells in r²SCAN+rVV10 at one k-point, without spin. A cell counts as relaxed if no force is over 0.15 eV/Å. A learned potential proposes how the ions follow a strain or a field, and directions in which it slides are pinned. That can leave one cell's modulus a fifth too high. The moduli are Voigt's averages, an upper bound. Neighbours are counted within 1.32 times the cation's usual distance to its three nearest anions, and their means are over the cations. The mean bond length averages each kind of bond's median. The formation energy is from the elements' crystals and molecules, whose runs had their own cutoff and k-meshes, with no correction. The electrons' responses are plain r²SCAN's. The spectrum is of independent electrons on a finer mesh, with the empty bands raised by HSE06's shift. Tauc's line is fitted where α is 30,000 to 200,000 per cm, and no gap is given where it ends well below the cells' lowest transitions. The index is at 633 nm, from ε∞ in a finite field, with that spectrum's dispersion.", "check_against_measurements": {"summary": "Against measurements on dense films and bulk glasses of oxides and oxynitrides, this method's mean error, and its root-mean-square error in a change, were: density 1% low and 5% (45 cases); Young's modulus 18% low and 21% (29 cases); index 1% high and 3% (34 cases); dielectric constant κ 3% low and 37% (76 cases); Tauc gap 13% low and 23% (31 cases, and 1 with no value). Over amorphous materials of all sorts, they were 1% high and 2% for 50 bond lengths, and 1% high and 13% for 53 coordination numbers. No formation energy or thermal conductivity was compared.", "properties": {"density": {"bar": "met", "least_change_taken_as_resolved": "12%"}, "Young's modulus": {"bar": "missed, with an error in a change of 21% (23% among films), against a bar of 11% and 64% for predicting no change", "least_change_taken_as_resolved": "26%"}, "refractive index": {"bar": "missed, with an error in a change of 4.1% among films, against a bar of 3.5% and 19% for predicting no change", "least_change_taken_as_resolved": "7%"}, "dielectric constant κ": {"bar": "missed, with an error in a change of 37% (45% among films), against a bar of 15% and 90% for predicting no change", "least_change_taken_as_resolved": "45%"}, "Tauc gap": {"bar": "missed, with an error in a change of 23%, against a bar of 9% and 39% for predicting no change", "least_change_taken_as_resolved": "26%"}, "mean bond length": {"bar": "missed, with an error in a change of 2.7% among films, against a bar of 2% and 22% for predicting no change", "least_change_taken_as_resolved": "4%"}, "mean coordination number": {"bar": "missed, with an error in a change of 13% (15% among films), against a bar of 10% and 69% for predicting no change", "least_change_taken_as_resolved": "17%"}}}, "atoms_in_the_cell": {"Al": 19, "Li": 8, "O": 60, "P": 11}, "density_g_per_cm3": 2.821, "youngs_modulus_gpa": 95.284, "mean_coordination": 4.395, "mean_bond_length_angstrom": 1.792, "formation_energy_ev_per_atom": -2.861, "bulk_modulus_gpa": 62.464, "shear_modulus_gpa": 38.243, "failures": [], "structure_from_the_learned_potential": {"cubic_cell_side_angstrom": 10.297, "positions_angstrom": {"Al": [[1.436, 9.5, 7.723], [4.733, 0.311, 1.034], [4.235, 7.668, 10.273], [6.838, 0.312, 4.031], [2.609, 3.794, 6.851], [5.955, 8.69, 2.525], [7.489, 7.621, 5.339], [1.551, 0.82, 5.621], [0.586, 1.875, 8.108], [5.299, 2.616, 4.998], [1.734, 6.031, 5.319], [5.417, 8.298, 7.677], [2.253, 4.488, 2.627], [7.156, 5.815, 8.156], [5.121, 3.849, 8.875], [3.119, 5.945, 8.333], [4.971, 5.03, 5.958], [7.938, 4.528, 4.497], [8.24, 3.074, 9.465]], "Li": [[6.093, 2.931, 1.876], [7.685, 0.385, 0.995], [7.722, 6.123, 2.374], [4.361, 0.185, 6.205], [2.854, 8.982, 2.299], [10.209, 9.074, 1.395], [10.011, 6.933, 8.907], [8.691, 10.015, 8.077]], "O": [[0.804, 9.389, 5.151], [8.261, 9.219, 9.968], [1.081, 1.566, 9.757], [6.795, 7.325, 7.019], [8.132, 1.545, 3.964], [5.49, 5.24, 7.634], [4.482, 8.376, 3.503], [6.012, 8.123, 9.474], [7.132, 7.786, 1.417], [8.862, 8.575, 5.963], [3.893, 7.571, 8.495], [7.852, 6.233, 4.378], [3.701, 0.573, 2.448], [5.946, 10.096, 7.806], [4.706, 8.856, 1.15], [6.245, 0.176, 2.329], [8.819, 5.509, 7.468], [2.709, 7.453, 4.8], [5.046, 6.415, 4.89], [3.843, 5.109, 2.216], [1.625, 6.155, 9.315], [9.612, 3.216, 8.084], [3.333, 4.152, 8.505], [1.607, 2.358, 6.786], [9.33, 10.124, 2.712], [8.518, 4.166, 2.795], [2.628, 10.259, 6.777], [2.906, 1.42, 4.567], [2.386, 2.729, 2.406], [4.706, 2.631, 3.314], [0.207, 6.915, 5.07], [3.385, 0.73, 10.223], [0.06, 0.348, 7.514], [0.266, 1.412, 4.469], [1.698, 9.419, 9.411], [4.771, 5.96, 0.046], [5.319, 2.188, 8.193], [6.931, 8.824, 4.125], [9.108, 3.831, 5.644], [9.436, 3.87, 0.373], [3.031, 5.646, 6.563], [0.134, 7.363, 0.579], [4.654, 8.566, 6.029], [4.884, 3.574, 0.418], [6.282, 4.999, 1.881], [2.658, 7.418, 0.89], [7.701, 1.485, 8.635], [4.096, 3.468, 5.933], [0.824, 4.811, 6.824], [0.634, 7.993, 7.244], [9.921, 2.217, 2.26], [5.98, 0.748, 10.159], [6.366, 4.02, 5.115], [1.317, 5.33, 1.407], [1.428, 10.209, 1.388], [7.004, 4.205, 9.09], [7.979, 6.733, 9.539], [5.802, 1.003, 5.225], [1.855, 4.724, 4.251], [7.741, 2.405, 1.027]], "P": [[1.414, 6.574, 0.516], [8.911, 3.233, 1.652], [0.052, 8.251, 5.789], [4.196, 7.7, 4.84], [3.349, 1.847, 3.178], [7.395, 7.997, 10.185], [6.195, 1.041, 8.672], [4.948, 4.927, 1.198], [9.532, 1.127, 3.425], [1.897, 0.357, 0.034], [9.672, 4.361, 6.944]]}}, "structure_relaxed_by_dft": {"cubic_cell_side_angstrom": 10.323, "positions_angstrom": {"Al": [[1.431, 9.531, 7.743], [4.745, 0.311, 1.046], [4.251, 7.686, 10.293], [6.852, 0.307, 4.041], [2.615, 3.791, 6.873], [5.962, 8.705, 2.532], [7.507, 7.64, 5.353], [1.557, 0.824, 5.617], [0.578, 1.882, 8.126], [5.308, 2.62, 5.017], [1.748, 6.044, 5.317], [5.442, 8.325, 7.697], [2.263, 4.496, 2.607], [7.18, 5.831, 8.174], [5.146, 3.87, 8.892], [3.113, 5.966, 8.329], [4.985, 5.033, 5.972], [7.952, 4.535, 4.512], [8.255, 3.087, 9.495]], "Li": [[6.107, 2.932, 1.904], [7.682, 0.397, 0.992], [7.739, 6.14, 2.395], [4.366, 0.179, 6.209], [2.866, 8.992, 2.294], [10.225, 9.102, 1.362], [10.02, 6.933, 8.895], [8.682, 10.059, 8.099]], "O": [[0.797, 9.411, 5.172], [8.27, 9.242, 10.018], [1.099, 1.575, 9.769], [6.818, 7.348, 7.039], [8.16, 1.527, 3.972], [5.516, 5.251, 7.642], [4.498, 8.375, 3.517], [6.022, 8.165, 9.497], [7.126, 7.796, 1.417], [8.889, 8.582, 5.972], [3.915, 7.574, 8.508], [7.869, 6.243, 4.404], [3.709, 0.58, 2.459], [5.954, 10.133, 7.833], [4.704, 8.879, 1.156], [6.253, 0.168, 2.339], [8.854, 5.526, 7.506], [2.724, 7.477, 4.835], [5.047, 6.421, 4.912], [3.854, 5.11, 2.202], [1.634, 6.161, 9.327], [9.632, 3.225, 8.104], [3.357, 4.175, 8.52], [1.6, 2.359, 6.797], [9.372, 10.141, 2.713], [8.543, 4.166, 2.814], [2.619, 10.283, 6.78], [2.904, 1.429, 4.568], [2.399, 2.735, 2.407], [4.71, 2.638, 3.333], [0.224, 6.93, 5.102], [3.401, 0.763, 10.268], [0.047, 0.346, 7.558], [0.27, 1.402, 4.467], [1.75, 9.467, 9.424], [4.827, 5.999, 0.074], [5.336, 2.201, 8.225], [6.943, 8.844, 4.139], [9.113, 3.851, 5.677], [9.454, 3.862, 0.388], [3.03, 5.646, 6.568], [0.143, 7.376, 0.556], [4.676, 8.581, 6.044], [4.912, 3.604, 0.408], [6.296, 4.999, 1.91], [2.668, 7.424, 0.872], [7.71, 1.493, 8.674], [4.103, 3.472, 5.949], [0.823, 4.807, 6.84], [0.627, 8.02, 7.271], [9.93, 2.217, 2.271], [5.984, 0.75, 10.188], [6.376, 4.026, 5.126], [1.326, 5.345, 1.393], [1.441, 10.245, 1.377], [7.027, 4.224, 9.107], [7.983, 6.762, 9.562], [5.82, 1.007, 5.235], [1.864, 4.749, 4.232], [7.748, 2.416, 1.043]], "P": [[1.421, 6.585, 0.498], [8.921, 3.235, 1.667], [0.055, 8.268, 5.811], [4.212, 7.712, 4.859], [3.357, 1.854, 3.184], [7.4, 8.02, 10.215], [6.203, 1.05, 8.705], [4.975, 4.944, 1.204], [9.56, 1.118, 3.427], [1.919, 0.376, 0.029], [9.693, 4.373, 6.971]]}}, "run_times": ["melt and quench on the learned potential PET-MAD-S 1.6 (with VASP's single points, to correct its pressure), 6 runs (98 to 99 atoms): 5,327 to 9,045 s each on 4 vCPUs (AMD EPYC).", "r²SCAN+rVV10 relaxation in VASP, 6 runs (98 to 99 atoms): 222 to 443 s each on 16 vCPUs (AMD EPYC, Intel Xeon).", "r²SCAN response to a field in VASP, 4 runs (98 to 99 atoms): 805 to 1,517 s each on 16 vCPUs (AMD EPYC, Intel Xeon).", "r²SCAN+rVV10 force constants in VASP, 4 runs (98 to 99 atoms): 491 to 682 s each on 16 vCPUs (AMD EPYC, Intel Xeon).", "r²SCAN+rVV10 elastic constants in VASP, 6 runs (98 to 99 atoms): 742 to 1,218 s each on 16 vCPUs (AMD EPYC, Intel Xeon).", "HSE06 levels in VASP, 4 runs (98 to 99 atoms): 117 to 228 s each on 16 vCPUs (AMD EPYC).", "r²SCAN optical spectrum in VASP, 4 runs (98 to 99 atoms): 509 to 971 s each on 16 vCPUs (AMD EPYC)."]}